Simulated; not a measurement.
{"formula": "Zr2Ni3Si", "space_group": "P6_3/mmc", "property": "Bader charges", "method": {"name": "r²SCAN, with Bader's analysis of the density", "program": "our DFT code", "known_error": "In our tests on over 100 crystals, our DFT code's and VASP's mean charges of an element differed by 0.01 e in the median, and by about 0.3 e at most, in perchlorates, where our DFT code's match a calculation with all the electrons."}, "notes": ["A Bader charge is not an oxidation state: in a salt it's usually smaller, and in an alloy it also counts how the atoms share the space.", "Our own script averages the atoms' charges, and gives any maximum of the density on a bond between two like atoms of a non-metal or metalloid to those atoms.", "Electrons between the atoms, as in an electride, count as an atom's unless the density has a maximum there."], "values": {"mean_charges_e": {"Zr": 1.45, "Ni": -0.77, "Si": -0.58}, "mean_basin_volumes_Å3": {"Zr": 13.6, "Ni": 13.9, "Si": 15.1}}, "structure": {"cell": {"a": 5.001, "c": 7.748}, "sites": [["Zr", "4f", "1/3", "2/3", 0.0534], ["Ni", "6h", 0.8328, 0.6656, 0.25], ["Si", "2a", 0, 0, 0]], "relaxed_in": "r²SCAN", "starting_structure": "a calculated one from the Materials Project"}, "ground_state": {"method": "r²SCAN", "program": "our DFT code", "energy_above_hull_meV_per_atom": 52, "magnetic_order": "none"}, "run_times": {"this_property": ["Our DFT code, r²SCAN single point with Bader charges (12 atoms, 700 k-points): 35 s on 4 vCPUs (AMD EPYC)."]}}